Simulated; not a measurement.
{"formula": "Cu2S2O7", "space_group": "C2/c", "property": "orbital make-up of the electronic states", "method": {"name": "r²SCAN, with Löwdin's projections of the states", "program": "our DFT code", "known_error": "In our tests on 61 crystals, our DFT code and VASP agreed within 0.05 eV on a centre and 1 point on a share nine times in ten, but another choice of orbitals often changes a share by 10 to 60% of itself, and typically moves a centre by 0.1 eV, or by 0.3 for an early metal's d and 0.7 for a metal's p."}, "notes": ["Our DFT code projects the states on free atoms' orbitals, made orthogonal by Löwdin's method, and our own script averages over energy, so counts and shares are approximate.", "A shell's centre is the mean energy of the middle 80% of its filled states, over all its element's atoms, and its marks are the means around their 10% and 90% points. Its count includes its share of the bonds, so a formally empty shell has one too.", "Energies are from the valence-band top, and states are counted down to −12 eV. A shell may have gaps between its marks, so its centre is a mean and needn't be a level. Weight in a distant band can pull a mark far out, and the centre too.", "The shares of the highest filled and the lowest empty state are means over any states that are degenerate with them. Those within 0.3 eV can differ, since a flatter band nearby can outweigh that state.", "The remaining notes are on the crystal's structure and ground state.", "r²SCAN binds monovalent Cu in oxides too weakly against divalent Cu and the metal, by about 0.1 eV for each Cu atom in our test against measurement. So it makes Cu₂O unstable against CuO and Cu, though the real one is stable.", "r²SCAN puts Cu's and Ag's filled d levels too high, so such a compound's gap is typically 0.8 to 1.5 eV too narrow, and can close."], "caution": "Some of these results are doubtful; see the notes after them.", "structure": {"cell": {"a": 7.042, "b": 8.604, "c": 10.582, "beta": 111.82}, "sites": [["Cu", "8f", 0.1925, 0.0451, 0.0171], ["S", "8f", 0.2231, 0.183, 0.2984], ["O", "4e", 0, 0.2705, 0.25], ["O", "8f", 0.1453, 0.2093, 0.6052], ["O", "8f", 0.1982, 0.0311, 0.3519], ["O", "8f", 0.2358, 0.3314, 0.8262]], "relaxed_in": "r²SCAN", "starting_structure": "a calculated one from the Alexandria database"}, "values": {"filled_shells": {"Cu 3d": {"electrons_per_atom": 9.7, "centre_eV": -0.83, "lower_mark_eV": -2.1, "upper_mark_eV": -0.3}, "S 3p": {"electrons_per_atom": 1.2, "centre_eV": -8.72, "lower_mark_eV": -10.6, "upper_mark_eV": -5.1}, "O 2p": {"electrons_per_atom": 4.7, "centre_eV": -5.85, "lower_mark_eV": -9.7, "upper_mark_eV": -3.5}}, "shares_within_0.3_eV_of_the_valence_band_top_percent": {"Cu 3d": 81, "O 2p": 9, "S 3p": 1, "the rest": 9}, "shares_within_0.3_eV_of_the_conduction_band_bottom_percent": {"Cu 3d": 15, "O 2p": 10, "S 3p": 1, "the rest": 74}, "shares_of_the_highest_filled_state_percent": {"Cu 3d": 78, "O 2p": 13, "the rest": 9}, "shares_of_the_lowest_empty_state_percent": {"Cu 3d": 18, "O 2p": 9, "the rest": 73}}, "ground_state": {"method": "r²SCAN", "program": "our DFT code", "energy_above_hull_meV_per_atom": 159, "magnetic_order": "none"}, "notes_on_the_results": {"notes": ["What a shell has below the lowest energy that is counted, as in the 2s bands of N, O and F, is left out, so its count can be short. That limit may run through a band here, so the marks and centres of S 3p may depend on it.", "The rest of the states lies in shells that aren't named, such as most elements' outer s, or in no orbital, as between the atoms. At the conduction-band bottom it is so large that the named shells are a poor description. Most metals' empty p shells aren't projected on, so their neighbours' counts and shares take in part of that weight.", "The remaining notes are on the crystal's structure and ground state.", "Another structure of this formula, one built by analogy with a form of Ag₂S₂O₇, in space group P-1, lies 12 meV per atom below the crystal."]}, "run_times": {"this_property": ["Our DFT code, r²SCAN single point with density of states (22 atoms, 75 k-points, 726-point k-mesh for the density of states): 46 s on 16 vCPUs (AMD EPYC)."]}}